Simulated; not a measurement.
{"formula": "Hf5Al", "space_group": "Cmmm", "property": "relaxed structure and formation energy", "method": {"name": "r²SCAN", "program": "dft", "known_error": "On alloys and other crystals with few anions or none in our tests, it missed measured formation enthalpies by 0.05 eV per atom and volumes by 1.5% on average. Its competing phases and elements may have used any of our builds. Put on one zero, their energies agreed within 0.13 meV per atom in nine of ten, but about one magnetic run in fifty ended in another state."}, "notes": ["A learned potential took the relaxation's first steps, and DFT finished it. No distortion of lower symmetry was looked for, except any that an order of spins or orbitals brings, so the crystal may be unstable against one.", "The values with spin–orbit coupling rest on a further run, with no atom moved. All the others leave it out.", "The hull is built from a list of measured and predicted phases of these elements, in the same method. Most of those were relaxed by a learned potential and then loosely by DFT, which in a few left the potential's cell as it was.", "In our tests the cohesive energies of 22 transition metals missed by 0.4 eV per atom on average, and a compound carries its elements' errors in proportion.", "The states at the Fermi level are averaged over about 0.1 eV.", "A label such as Hf1 counts that element's sites, in the structure's order.", "The formation energy is relative to hcp Hf and fcc Al.", "Our list of phases has no other structure of this formula, so none was compared."], "structure": {"cell": {"a": 4.38, "b": 13.224, "c": 4.352}, "sites": [["Hf", "2a", 0, 0, 0], ["Hf", "4i", 0, 0.3363, 0], ["Hf", "4j", 0, 0.1642, 0.5], ["Al", "2c", 0.5, 0, 0.5]], "relaxed_in": "r²SCAN", "before_relaxation": {"source": "a calculated one from the Alexandria database", "space_group": "Cmmm", "cell": {"a": 4.388, "b": 13.22, "c": 4.369}, "sites": [["Hf", "2a", 0, 0, 0], ["Hf", "4i", 0, 0.3361, 0], ["Hf", "4j", 0, 0.1639, 0.5], ["Al", "2c", 0.5, 0, 0.5]]}}, "values": {"formation_energy_eV_per_atom": -0.13, "energy_above_hull_meV_per_atom": 43, "cohesive_energy_eV_per_atom": 6.03, "band_gap_eV": 0.0, "states_at_fermi_level_per_eV_per_atom": 0.97, "unenhanced_sommerfeld_coefficient_mJ_per_K2_per_mol_of_atoms": 2.28, "density_g_per_cm3": 12.11, "volume_Å3_per_atom": 21.0, "magnetic_order": "none", "formation_energy_with_spin_orbit_eV_per_atom": -0.13, "band_gap_with_spin_orbit_eV": 0.0, "states_at_fermi_level_with_spin_orbit_per_eV_per_atom": 0.98, "dimensions_of_bonding": 3, "is_polar": false, "nearest_neighbours_Å": {"Hf–Al": 3.07, "Hf–Hf": 3.07}, "neighbours": {"Hf1": "8 Hf (4 at 3.07 and 4 at 3.08 Å) and 4 Al at 3.09 Å [cuboctahedron]", "Hf2": "2 Al at 3.07 Å and 10 Hf at 3.08 to 3.16 Å [cuboctahedron]", "Hf3": "10 Hf (2 at 3.07, 4 at 3.09 and 4 at 3.15 Å) and 2 Al at 3.08 Å [cuboctahedron]", "Al": "12 Hf (4 at 3.07, 4 at 3.08 and 4 at 3.09 Å) [cuboctahedron]"}, "lowest_mixture_of_other_formulas": [{"formula": "Hf", "share_of_atoms": 0.611}, {"formula": "Hf4Al3", "space_group": "P6/mmm", "share_of_atoms": 0.389, "formation_energy_eV_per_atom": -0.446, "structure_is_from": "the Materials Project"}], "energy_above_that_mixture_meV_per_atom": 43}, "notes_on_the_results": {"notes": ["The relaxed crystal is itself among the listed phases, one from Alexandria.", "No lower state came from starting with parallel or opposed spins."]}, "run_times": {"relaxation_and_ground_state": ["The learned potential PET-MAD, first guess at the structure, which DFT may not use (6 atoms): 8 s on 4 vCPUs (AMD EPYC).", "r²SCAN single point, 16 runs: from 8 s (6 atoms, 240 k-points, light settings) to 27 s (6 atoms, 240 k-points, spin-polarised, light settings) on 4 vCPUs (AMD EPYC), summing to 4.5 min.", "r²SCAN relaxation (6 atoms, 288 k-points, 7 steps): 25 s on 4 vCPUs (AMD EPYC).", "r²SCAN single point with band energies (6 atoms, 324 k-points, bands at 301 k-points): 11 s on 16 vCPUs (AMD EPYC).", "r²SCAN single point with density of states (6 atoms, 192 k-points, 1,536-point k-mesh for the density of states): 26 s on 4 vCPUs (AMD EPYC).", "r²SCAN+SOC single point with density of states (6 atoms, 192 k-points, 1,536-point k-mesh for the density of states): 28 s on 16 vCPUs (AMD EPYC).", "Together these used 33 vCPU-minutes."]}}